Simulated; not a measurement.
{"formula": "ZnCo2SbO6", "space_group": "P1", "property": "Mössbauer parameters", "of": {"nucleus": "121Sb"}, "method": {"name": "r²SCAN", "program": "dft", "known_error": "In our tests its isomer shifts missed 16 measured ones by 0.5 mm/s on average, and its quadrupole couplings missed 83 measured ones of various elements, three of them Sb's, by 10% in the median."}, "notes": ["The parameters are for atoms at rest. Velocities are for the γ ray of 37.13 keV. They are calculated without the U, on the structure and in the magnetic order that r²SCAN+U gave. The coupling is eQVzz, for the ground level's tabulated quadrupole moment Q of −543 mb (Stone, IAEA, INDC(NDS)-0833, 2021).", "The hyperfine field rests on the calculated magnetic order, leaves out its orbital and dipolar parts, and isn't given as a value. At Sb in Pd₂MnSb it was 15% too large (Phys. Rev. C 13, OSTI 7362589).", "The isomer shift is against InSb, from the density at the nucleus by a straight line that is fitted to the measured shifts of 16 sites. In our tests that line put InSb itself at +0.47 mm/s, and not at zero. How well it ranks similar crystals hasn't been tested.", "Spin–orbit coupling is left out, which can move the gradients at and beside Sb. In our tests it moved some heavy elements' by next to nothing, and Bi's in Bi₂Se₃ by over half.", "The gradients are those of the magnetic state, whose order, uneven filling of the orbitals or slight distortion can give a site a gradient or an asymmetry that the structure's symmetry forbids.", "The remaining notes are on the crystal's structure and ground state.", "In our tests on oxides, the gap in r²SCAN with a U missed measured ones by 0.5 eV on average, and was about as often too wide as too narrow.", "r²SCAN+U can choose the wrong magnetic order, or give one to a crystal that really has none.", "With a U, an order of the d orbitals can distort a crystal far more than it really does."], "caution": "The crystal's structure or ground state is in some doubt; see the notes after the results.", "structure": {"cell": {"a": 5.08, "b": 5.136, "c": 5.46, "alpha": 62.25, "beta": 89.51, "gamma": 61.36}, "sites": [["Zn", "1a", 0, 0, 0], ["Co", "1a", 0.2677, 0.4615, 0.8158], ["Co", "1a", 0.7824, 0.4331, 0.3636], ["Sb", "1a", 0.4748, 0.0449, 0.439], ["O", "1a", 0.0738, 0.5222, 0.1682], ["O", "1a", 0.2024, 0.9317, 0.6584], ["O", "1a", 0.3899, 0.941, 0.1521], ["O", "1a", 0.5814, 0.2403, 0.6328], ["O", "1a", 0.6865, 0.2511, 0.1632], ["O", "1a", 0.8598, 0.5715, 0.6217]], "relaxed_in": "r²SCAN+U (U = 2.3 eV on Co)", "starting_structure": "a calculated one from the Alexandria database"}, "values": {"sites": {"Sb": {"isomer_shift_mm_per_s": 7.15, "quadrupole_coupling_mm_per_s": -2.39, "Vzz_1e21_V_per_m2": 5.44, "asymmetry": 0.34, "Vzz_axis": "at 84° to its shortest bond (to O)", "contact_hyperfine_field_T": null}}}, "ground_state": {"method": "r²SCAN+U", "program": "dft", "energy_above_hull_meV_per_atom": 97, "magnetic_order": "antiferromagnetic"}, "notes_on_the_results": {"notes": ["At Sb the calculation gives a contact hyperfine field of size 0.7 T.", "By Löwdin's projections, Sb's valence shell holds 1.03 s and 1.80 p electrons, of which the p orbital along the axis of Vzz holds 0.60 electrons, and the two across it 0.60 each on average. These counts move charge from anions to cations, so they compare only between sites with like neighbours, and to about 0.03 electron. In our tests an imbalance of under 0.2 electron followed the gradient poorly. In a few test crystals an s electron was worth about −19 mm/s of shift, and a p electron +1.", "The remaining notes are on the crystal's structure and ground state.", "The crystal's relaxation began in space group R3 with 10 atoms in the primitive cell, and didn't keep that symmetry.", "The electrons with a U may settle in several states, and this is the lowest that a search found in this cell."]}, "run_times": {"this_property": ["r²SCAN single point, 3 runs (20 atoms, spin-polarised): from 55 s (54 k-points) to 2.5 min (192 k-points) on 16 vCPUs (AMD EPYC), summing to 5.2 min.", "r²SCAN single point with electric field gradients (20 atoms, 192 k-points, spin-polarised): 1.9 min on 16 vCPUs (AMD EPYC).", "Together these used 1.9 vCPU-hours."]}}